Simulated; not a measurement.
{"formula": "Cd4MnTe4Se", "space_group": "I-4", "property": "refractive index and optical absorption", "method": {"name": "r²SCAN+rVV10 by independent particles, moved to HSE06's gap, without excitons, local fields, phonons or spin–orbit coupling", "program": "dft", "known_error": "We have no test on magnets, and in our tests on 54 other crystals with direct gaps over 1.2 eV, it missed the refractive index measured below the gap by 3% on average."}, "notes": ["In a magnet one shift for all transitions is crude, and those within an ion's own shell, which colour many such crystals, are missing.", "The onsets share the error of HSE06's gap. In our tests on eight chalcogenides of divalent manganese, HSE06 missed the measured gap by 0.3 eV on average, and was about 1 eV too narrow in the one oxide.", "The remaining notes are on the crystal's structure and ground state.", "Without a U, the gap in r²SCAN+rVV10 of a compound with moments on an open d shell can be several times too narrow.", "With spin–orbit coupling a gap in r²SCAN+rVV10 is usually too narrow, so it needn't be nearer the real one than the gap without.", "r²SCAN+rVV10 can choose the wrong magnetic order, or give one to a crystal that really has none."], "caution": "Some of these results are doubtful; see the notes after them.", "structure": {"cell": {"a": 10.093, "c": 6.394}, "sites": [["Cd", "8g", 0.096, 0.3057, 0.4856], ["Mn", "2a", 0, 0, 0], ["Te", "8g", 0.0968, 0.8014, 0.758], ["Se", "2c", 0, 0.5, 0.25]], "relaxed_in": "r²SCAN+rVV10", "starting_structure": "a calculated one, made by putting other elements into a structure from the Materials Project or the Crystallography Open Database and relaxing it with the learned potential PET-OMat"}, "values": {"refractive_index_at_long_wavelengths": 2.62, "electronic_permittivity": 6.84, "refractive_index_at_589_nm": 2.98, "refractive_index_at_589_nm_by_polarisation": {"across c": 2.98, "along c": 3.0}, "birefringence_at_long_wavelengths": 0.006, "birefringence_at_589_nm": 0.022, "abbe_number": null, "onset_of_direct_absorption_at_1_per_μm_eV": 1.88, "onset_above_band_gap_eV": 0.03, "onset_of_direct_absorption_at_10_per_μm_eV": 2.82, "direct_absorption_at_589_nm_per_μm": 3.9, "efficiency_of_an_ideal_solar_cell_0.5_μm_thick_by_direct_absorption_percent": 24.7}, "ground_state": {"method": "r²SCAN+rVV10", "program": "dft", "energy_above_hull_meV_per_atom": 41, "magnetic_order": "antiferromagnetic"}, "notes_on_the_results": {"notes": ["Every transition is moved up by 0.46 eV, which makes the least direct gap 1.85 eV, as in HSE06. That is also its band gap.", "The transition across r²SCAN+rVV10's least direct gap is allowed: its Kane energy 2|p|²/m is 9.03 eV, as a mean over polarisations (8.9 across c and 9.2 along c). That is summed over the 3 transitions within about 0.03 eV of the lowest.", "The polarisations' onsets lie close together: their spread, from where one reaches 1 per μm to where all do, is 0.02 eV.", "Up to 9 eV, the mean ε₂, smoothed by 0.1 eV, has peaks of 8.5 at 4.2 eV and 10 at 5.6 eV.", "Light of 589 nm lies above the direct gap, so the index there is the real part of a complex one, which we haven't tested and which can change fast with the wavelength. The mean index rises by 0.0554 from 656 to 486 nm, for an Abbe number of 35.8, which doesn't count, since the crystal absorbs at or near those wavelengths.", "Sunlight (AM1.5G) offers 18.2 mA/cm² above the band gap of 1.85 eV, of which a film 500 nm thick on a mirror, with no reflection at its front, absorbs 17.3. With only the radiative loss of a perfect absorber with that gap, a film's efficiency would be 24.7%.", "Spin–orbit coupling, which is left out, narrows the band gap by an estimated 0.19 eV, and may move the onsets by as much. The absorption at 589 nm could then be much stronger.", "The remaining notes are on the crystal's structure and ground state.", "The ground state's band edges weren't searched for again with spin–orbit coupling, so its gap with that may be too wide."]}, "run_times": {"this_property": ["HSE06 single point with band energies (20 atoms, 12 k-points, bands at 2 k-points, spin-polarised): 61 s on 32 vCPUs (Intel Xeon).", "PBEsol+U single point (20 atoms, 4 k-points, spin-polarised): 7 s on 4 vCPUs (AMD EPYC 9R45).", "HSE06 single point (20 atoms, 12 k-points, spin-polarised): 61 s on 32 vCPUs (Intel Xeon).", "r²SCAN+rVV10 single point with independent-particle optics (20 atoms, 80 k-points, 20-point k-mesh for the optics, 297 bands, k·p interpolation between the k-points, spin-polarised): 2.8 min on 16 vCPUs (Intel Xeon).", "r²SCAN+rVV10 single point with independent-particle optics (20 atoms, 80 k-points, 1 k-point for the optics, 43 empty bands, spin-polarised): 2.4 min on 16 vCPUs (Intel Xeon).", "Together these used 2.5 vCPU-hours."]}}